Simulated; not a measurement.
{"formula": "Hg3CdS4", "space_group": "I-42m", "property": "point defect", "of": {"defect": "Li on Cd's site"}, "method": {"name": "HSE06 supercell at one k-point, with the atoms held where r²SCAN+rVV10 left them after a search in PBEsol, and corrected for its size", "program": "VASP 6.6.1, with our DFT code for the band gap and the permittivities, and pydefect 0.10.1 for the correction", "known_error": "Only two deep acceptors' levels were checked, which were 0.06 and 0.13 eV deeper than measured."}, "notes": ["Charges from +1 to −1 were calculated, in a supercell of 48 atoms whose images lie 11.0 Å apart. There, at one mean-value k-point, away from Γ, VASP relaxed eight defect structures with PBEsol, and then, with r²SCAN+rVV10, the best at each charge that the defect held. A relaxation stops, often at its first step in the second functional, once it is predicted to gain under 4 meV more in the first or 8 meV in the second, and that gain is counted. One that runs out of steps may have up to 50 meV left. The size correction (after Kumagai and Oba) uses a static permittivity of 18.3 to 18.4 by axis, from our DFT code's perturbation theory with r²SCAN. That functional gives this crystal a direct gap of only 0.24 eV, so the permittivity is a rough one, from a coarse k-mesh that avoids the points of high symmetry.", "This Li has no valence electron left to give once the defect's charge is −1, so at +1 the further holes are on the host's atoms, some of which may have formed a new bond. Only the nearest neighbours are listed, so longer bonds may be left out.", "The remaining notes are on the crystal's structure and ground state.", "The ground state's two gaps alone don't show whether spin–orbit coupling has inverted the bands."], "caution": "The crystal's structure or ground state is in some doubt; see the notes after the results.", "structure": {"cell": {"a": 5.883, "c": 11.767}, "sites": [["Hg", "2a", 0, 0, 0], ["Hg", "4d", 0, 0.5, 0.25], ["Cd", "2b", 0, 0, 0.5], ["S", "8i", 0.2484, 0.2484, 0.3758]], "relaxed_in": "r²SCAN+rVV10", "starting_structure": "a calculated one from the Alexandria database"}, "values": {"host_band_gap_eV": 0.82, "stable_charges": [1, -1], "transition_levels": [{"charges": "+1/-1", "above_valence_band_eV": 0.34, "below_conduction_band_eV": 0.48}]}, "ground_state": {"method": "r²SCAN+rVV10", "program": "our DFT code", "energy_above_hull_meV_per_atom": 35, "magnetic_order": "none"}, "notes_on_the_results": {"notes": ["VASP then ran HSE06 on two of the defect's structures and on the perfect cell, with the atoms held. Those are the states that were stable in r²SCAN or might become so, and the hybrid hasn't tested any other charge. The valence-band top is the perfect cell's highest level, moved by r²SCAN's step from its k-point to the true top, and the gap of 0.8 eV is HSE06's by our DFT code. These values leave out spin–orbit coupling, which narrows the ground state's gap by 0.05 eV.", "As the Fermi level rises through the gap, the defect's charge goes from +1 to −1. (+1/−1) lies 0.34 eV above the valence-band top and 0.48 eV below the conduction-band bottom. It takes more than one electron at once (negative U), and there the charge 0 lies 0.32 eV higher by a hydrogen-like estimate.", "Counting from the valence-band top, the study from r²SCAN+rVV10's energies, in the same gap, has (+1/−1) at 0.19 eV.", "At a charge of −1, it has 4 S at 2.43 Å, where Cd had 4 S at 2.53 Å. At a charge of +1, it has 4 S at 2.31 to 2.41 Å, where Cd had 4 S at 2.53 Å, and lies 0.4 Å off the site, and 2 S atoms have moved 1.1 Å off their sites.", "The remaining notes are on the crystal's structure and ground state.", "In r²SCAN+rVV10, a gap as narrow as this crystal's is often half the real one, or less."]}, "run_times": {"this_property": ["Our DFT code, r²SCAN single point, 2 runs (8 atoms): 7 s (200 k-points) and 10 s (75 k-points) on 4 vCPUs.", "Our DFT code, r²SCAN single point with band energies, 3 runs (8 atoms): from 7 s (147 k-points, bands at 3 k-points) to 22 s (147 k-points, bands at 70 k-points) on 4 vCPUs, summing to 37 s.", "Our DFT code, HSE06 single point (8 atoms, 75 k-points): 35 s on 16 vCPUs (AMD EPYC).", "Our DFT code, HSE06 single point with band energies (8 atoms, 75 k-points, bands at 3 k-points): 58 s on 16 vCPUs (AMD EPYC).", "Our DFT code, r²SCAN DFPT permittivity and Born charges with their ground state (8 atoms, 75 k-points): 9.1 min on 4 vCPUs (AMD EPYC).", "Our DFT code, r²SCAN DFPT Γ-point phonons with their ground state (8 atoms, 75 k-points): 7.1 min on 16 vCPUs (AMD EPYC).", "pydefect, finite-size charge corrections, 9 runs: 2 to 3 s each on 4 vCPUs (AMD EPYC), summing to 19 s.", "Its runs, timed or not, include those on the perfect crystal, and the semilocal search for the defect's structures."]}}